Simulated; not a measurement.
{"formula": "YSe2", "space_group": "P2_1/c", "property": "Bader charges", "method": {"name": "r²SCAN, with Bader's analysis of the density", "program": "our DFT code", "known_error": "In our tests on over 100 crystals, our DFT code's and VASP's mean charges of an element differed by 0.01 e in the median, and by about 0.3 e at most, in perchlorates, where our DFT code's match a calculation with all the electrons."}, "notes": ["Sites are numbered by element in the order of the structure's list, and are given only where an element's atoms differ by 0.05 e or more.", "A Bader charge is not an oxidation state: in a salt it's usually smaller, and in an alloy it also counts how the atoms share the space.", "Our own script averages the atoms' charges, and gives any maximum of the density on a bond between two like atoms of a non-metal or metalloid to those atoms."], "caution": "The crystal's structure or ground state is in some doubt; see the notes after the results.", "structure": {"cell": {"a": 8.275, "b": 4.084, "c": 8.26, "beta": 90.18}, "sites": [["Y", "4e", 0.2256, 0.221, 0.3733], ["Se", "4e", 0.1299, 0.742, 0.1255], ["Se", "4e", 0.4973, 0.6867, 0.3807]], "relaxed_in": "r²SCAN", "starting_structure": "a calculated one from the Alexandria database"}, "values": {"mean_charges_e": {"Y": 1.96, "Se": -0.98}, "charges_of_unlike_sites_e": {"Se1": -1.3, "Se2": -0.66}, "mean_basin_volumes_Å3": {"Y": 15.0, "Se": 27.4}}, "ground_state": {"method": "r²SCAN", "program": "our DFT code", "energy_above_hull_meV_per_atom": 23, "magnetic_order": "none"}, "notes_on_the_results": {"notes": ["The remaining notes are on the crystal's structure and ground state.", "In r²SCAN, a gap as narrow as this crystal's is often half the real one, or less."]}, "run_times": {"this_property": ["Our DFT code, r²SCAN single point with Bader charges (12 atoms, 150 k-points): 25 s on 4 vCPUs (AMD EPYC)."]}}